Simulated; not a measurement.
{"formula": "Rb3CeBi2S6", "space_group": "C2/m", "property": "magnetic ordering temperature, exchange couplings and magnons", "method": {"name": "r²SCAN+rVV10 fit to collinear orders' energies, with a classical Monte Carlo", "program": "The DFT code and UppASD 6.0.2", "known_error": "Our tests had too few crystals with such spins to give its error."}, "notes": ["These values belong to the calculated collinear order, which may well not be the real one, and another order would have others.", "The couplings are from the energies of collinear orders, with the relaxed crystal held. 10 runs were made, in cells of up to 24 atoms. The k-meshes have 30 to 32 points.", "The Curie–Weiss temperature is much rougher than an ordering temperature, and can have the wrong sign where couplings compete.", "With the same couplings, quantum spins S would have mean-field and Curie–Weiss temperatures (S + 1)/S times as large as these classical ones.", "The remaining notes are on the crystal's structure and ground state.", "r²SCAN leaves the 4f electron of trivalent Ce at the Fermi level, which can make an insulator a metal. A partly filled 4f shell has several states in r²SCAN, and a calculation can end in one that is up to 0.1 eV per atom above the lowest.", "The ground state's two gaps alone don't show whether spin–orbit coupling has inverted the bands.", "With spin–orbit coupling a gap in r²SCAN+rVV10 is usually too narrow, unless the bands are inverted, so it needn't be nearer the real one than the gap without.", "r²SCAN+rVV10 can choose the wrong magnetic order, or give one to a crystal that really has none."], "caution": "Some of these results are doubtful; see the notes after them.", "structure": {"cell": {"a": 7.23, "b": 12.523, "c": 7.999, "beta": 107.53}, "sites": [["Rb", "2a", 0, 0, 0], ["Rb", "4g", 0, 0.3327, 0], ["Ce", "2d", 0, 0.5, 0.5], ["Bi", "4h", 0, 0.1666, 0.5], ["S", "4i", 0.2315, 0, 0.7016], ["S", "8j", 0.235, 0.3322, 0.7015]], "relaxed_in": "r²SCAN+rVV10", "starting_structure": "a calculated one from the Alexandria database"}, "values": {"curie_temperature_K": null}, "ground_state": {"method": "r²SCAN+rVV10", "program": "dft", "energy_above_hull_meV_per_atom": 0, "magnetic_order": "ferromagnetic", "kind_of_order_is_decided_in_this_method": false}, "notes_on_the_results": {"notes": ["Those differ slightly, which adds to the error of any difference between the runs, and can by itself fail a check.", "Because of the f moments of Ce, none of the figures below is given as a value.", "They are fitted to E = −Σ J e·e over pairs of unit vectors, so a positive J favours parallel spins. There are 4 couplings, out to 9.0 Å, which take in those of longer bonds. The fit misses the energies by 0.00 meV per spin, where those energies span 0.04 meV per spin. The spins are Ce 1.0 μB, by the orders' net moments. Spin–orbit coupling is left out, and the functional describes the f moments of Ce badly, so what follows may be far from the truth.", "The chief couplings in meV, each with the first atom's number of such neighbours: Ce–Ce +0.01 (6 at 7.23 Å), 0.00 (2 at 8.00 Å), 0.00 (2 at 9.02 Å).", "All of one atom's couplings add up to: Ce +0.06 meV.", "Cooled in UppASD, the model ends in another collinear order, under 0.01 meV per spin below this order. That gain is 0.7% of the cooled state's energy. In that state the Ce–Ce pairs at 8.00 Å that are parallel in this order have a mean cosine of −1.00, and the Ce–Ce pairs at 9.02 Å that are parallel in this order have a mean cosine of −1.00. The gain is under twice what the fit misses its own energies by, so it doesn't show which state is really lower.", "In a classical Monte Carlo (UppASD) the cooled state orders at 0.11 K, against 0.23 K in mean field. That state isn't the collinear order that was calculated. In one direction the order has next to no stiffness, so the Monte Carlo's figure depends much on the shape of the sample that was simulated, and isn't given as a value. The Curie–Weiss temperature is +0.23 K for these classical spins.", "The remaining notes are on the crystal's structure and ground state.", "The magnetic order is undecided, since the lowest states are too close to rank with confidence.", "Beside the open 4f shell of trivalent Ce, the gap in r²SCAN+rVV10 usually opens at the 4f levels, and one of this size was typically a third of HSE06's in our tests."]}, "run_times": {"this_property": ["r²SCAN+rVV10 single point, 6 runs (24 atoms, spin-polarised): from 43 s to 2.0 min (both of those: 32 k-points) on 16 vCPUs (Intel Xeon), summing to 8.0 min.", "r²SCAN+rVV10 single point, 4 runs (24 atoms, 32 k-points, spin-polarised): 30 to 55 s each on 16 vCPUs (Intel Xeon), summing to 2.7 min.", "UppASD, classical Heisenberg Monte Carlo temperature scan with the model's ground state (1 spin and 5 couplings per cell, supercells of some thousands of spins): 42 s on 16 vCPUs (Intel Xeon).", "Together these used 3.0 vCPU-hours."]}}